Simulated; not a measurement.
{"formula": "MgPd12Pt3", "space_group": "P4/mmm", "property": "relaxed structure and formation energy", "method": {"name": "r²SCAN", "program": "dft", "known_error": "On alloys and other crystals with few anions or none in our tests, it missed measured formation enthalpies by 0.05 eV per atom and volumes by 1.5% on average. Its competing phases and elements may have used any of our builds. Put on one zero, their energies agreed within 0.13 meV per atom in nine of ten, but about one magnetic run in fifty ended in another state."}, "notes": ["A learned potential took the relaxation's first steps, and DFT finished it. No distortion of lower symmetry was looked for, except any that an order of spins or orbitals brings, so the crystal may be unstable against one.", "The values with spin–orbit coupling rest on a further run, with no atom moved and the spins started along c. All the others leave it out.", "The hull is built from a list of measured and predicted phases of these elements, in the same method. Most of those were relaxed by a learned potential and then loosely by DFT, which in a few left the potential's cell as it was.", "In our tests the cohesive energies of 22 transition metals missed by 0.4 eV per atom on average, and a compound carries its elements' errors in proportion.", "The states at the Fermi level are averaged over about 0.1 eV.", "A label such as Pd1 counts that element's sites, in the structure's order.", "The formation energy is relative to hcp Mg, fcc Pd (ferromagnetic in r²SCAN, unlike the real metal; the moments lower that metal by about 10 meV per Pd atom) and fcc Pt.", "Our list of phases has no other structure of this formula, so none was compared.", "The magnetic orders were compared without spin–orbit coupling, which is strong on Pt, and can change which is lowest."], "caution": "Some of these results are doubtful; see the notes after them.", "values": {"formation_energy_eV_per_atom": -0.135, "energy_above_hull_meV_per_atom": 26, "cohesive_energy_eV_per_atom": 4.38, "band_gap_eV": 0.0, "states_at_fermi_level_per_eV_per_atom": 1.43, "unenhanced_sommerfeld_coefficient_mJ_per_K2_per_mol_of_atoms": 3.38, "density_g_per_cm3": 13.02, "volume_Å3_per_atom": 15.04, "magnetic_order": "ferromagnetic", "kind_of_order_is_decided_in_this_method": false, "net_moment_μB_per_formula_unit": 3.74, "formation_energy_with_spin_orbit_eV_per_atom": -0.14, "band_gap_with_spin_orbit_eV": 0.0, "states_at_fermi_level_with_spin_orbit_per_eV_per_atom": 1.41, "dimensions_of_bonding": 3, "is_polar": false, "nearest_neighbours_Å": {"Mg–Pd": 2.76, "Pd–Pd": 2.76, "Pd–Pt": 2.76}, "neighbours": {"Mg": "12 Pd (4 at 2.76 and 8 at 2.78 Å) [cuboctahedron]", "Pd1": "4 Mg at 2.76 Å and 8 Pd at 2.78 Å [cuboctahedron]", "Pd2, Pd3 and Pd5": "4 Pt at 2.76 to 2.77 Å and 8 Pd at 2.76 to 2.79 Å [cuboctahedron]", "Pd4": "8 Pd (4 at 2.76, 2 at 2.77 and 2 at 2.78 Å), 2 Mg at 2.78 Å and 2 Pt at 2.80 Å [cuboctahedron]", "Pt1 and Pt2": "12 Pd at 2.76 to 2.80 Å [cuboctahedron]"}, "shortest_distances_of_other_pairs_Å": {"Mg–Mg": 3.9, "Pt–Pt": 3.9, "Mg–Pt": 3.98}, "lowest_mixture_of_other_formulas": [{"formula": "Pd7Pt", "space_group": "Fm-3m", "share_of_atoms": 0.5, "formation_energy_eV_per_atom": -0.015, "structure_is_from": "Alexandria"}, {"formula": "MgPd6Pt", "space_group": "Fm-3m", "share_of_atoms": 0.375, "formation_energy_eV_per_atom": -0.291, "structure_is_by_analogy": true}, {"formula": "MgPd2Pt5", "space_group": "I4/mmm", "share_of_atoms": 0.125, "formation_energy_eV_per_atom": -0.351, "structure_is_from": "Alexandria"}], "energy_above_that_mixture_meV_per_atom": 26}, "structure": {"cell": {"a": 3.903, "c": 15.789}, "sites": [["Mg", "1a", 0, 0, 0], ["Pd", "1c", 0.5, 0.5, 0], ["Pd", "1d", 0.5, 0.5, 0.5], ["Pd", "2h", 0.5, 0.5, 0.2496], ["Pd", "4i", 0, 0.5, 0.1252], ["Pd", "4i", 0, 0.5, 0.3756], ["Pt", "1b", 0, 0, 0.5], ["Pt", "2g", 0, 0, 0.252]], "relaxed_in": "r²SCAN", "before_relaxation": {"source": "a calculated one from the Alexandria database", "space_group": "P4/mmm", "cell": {"a": 3.941, "c": 15.899}, "sites": [["Mg", "1a", 0, 0, 0], ["Pd", "1c", 0.5, 0.5, 0], ["Pd", "1d", 0.5, 0.5, 0.5], ["Pd", "2h", 0.5, 0.5, 0.2497], ["Pd", "4i", 0, 0.5, 0.1252], ["Pd", "4i", 0, 0.5, 0.3758], ["Pt", "1b", 0, 0, 0.5], ["Pt", "2g", 0, 0, 0.2521]]}}, "notes_on_the_results": {"notes": ["The relaxed crystal is itself among the listed phases, one from Alexandria.", "The magnetic order is undecided, since the lowest states are too close to rank with confidence. DFT often gives a metal weak moments that the real one lacks, so this one's may not be real.", "Spin–orbit coupling takes its largest spin moment from 0.36 to 0.15 μB."]}, "run_times": {"relaxation_and_ground_state": ["The learned potential PET-MAD, first guess at the structure, which DFT may not use (16 atoms): 16 s on 4 vCPUs (AMD EPYC).", "r²SCAN single point, 3 runs (16 atoms): from 27 s (32 k-points, spin-polarised) to 64 s (196 k-points, spin-polarised, light settings) on 4 vCPUs (Intel Xeon), summing to 2.1 min.", "r²SCAN single point, 14 runs: from 9 s (16 atoms, 243 k-points, spin-polarised, light settings) to 99 s (16 atoms, 1,152 k-points, spin-polarised) on 16 vCPUs, summing to 6.5 min.", "r²SCAN relaxation, 6 runs: from 35 s (16 atoms, 196 k-points, spin-polarised, 5 steps) to 4.3 min (32 atoms, 576 k-points, spin-polarised, 4 steps) on 16 vCPUs, summing to 9.1 min.", "r²SCAN single point with band energies (16 atoms, 1,152 k-points, bands at 111 k-points, spin-polarised): 2.3 min on 16 vCPUs (Intel Xeon).", "r²SCAN single point with density of states (16 atoms, 98 k-points, 784-point k-mesh for the density of states, spin-polarised): 17 s on 16 vCPUs (AMD EPYC).", "r²SCAN+SOC single point with density of states (16 atoms, 98 k-points, 784-point k-mesh for the density of states): 2.3 min on 16 vCPUs (Intel Xeon).", "Together these used 5.6 vCPU-hours."]}}